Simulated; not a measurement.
{"formula": "MnInMoF6", "space_group": "P-31c", "property": "band gap", "method": {"name": "HSE06, without phonons or spin–orbit coupling", "program": "dft", "known_error": "In our tests on 44 magnetic insulators of 3d metals, HSE06 missed the measured gap, mostly an edge of absorption, by 0.7 eV on average, and was usually too wide."}, "notes": ["The least direct gap is taken within one spin.", "HSE06's band edges were sought on its k-mesh, at points where the ground state's bands lie at or near their edges, and where its own levels pointed to a narrower gap. So a place that symmetry doesn't fix is usually taken from those bands, and is only rough.", "Excitations within a partly filled d shell can absorb light far below this gap.", "HSE06 with spin–orbit coupling isn't set up here for magnets.", "Spin–orbit coupling, which is left out, may change this gap.", "An atomic sphere holds only a third to three quarters of a 4d or 5d ion's spin.", "Coordinates of k are in the reciprocal axes of the conventional cell.", "The remaining notes are on the crystal's structure and ground state.", "The gap in r²SCAN+U may be too narrow, but a U on Mo or W can also open a gap in a crystal that is really a metal.", "r²SCAN+U can choose the wrong magnetic order, or give one to a crystal that really has none."], "caution": "The crystal's structure or ground state is in some doubt; see the notes after the results.", "structure": {"cell": {"a": 5.67, "c": 11.472}, "sites": [["Mn", "2c", "1/3", "2/3", 0.25], ["In", "2b", 0, 0, 0], ["Mo", "2d", "2/3", "1/3", 0.25], ["F", "12i", 0.0079, 0.3717, 0.6551]], "relaxed_in": "r²SCAN+U (U = 1.7 eV on Mn and 2.7 eV on Mo)", "starting_structure": "a calculated one from the Alexandria database"}, "values": {"band_gap_eV": 3.88, "gap_type": "indirect", "valence_top_at": "near k = (0.33, 0.33, 0.33)", "conduction_bottom_at": "M", "least_direct_gap_eV": 4.01, "least_direct_gap_at": "M", "band_gap_with_spin_orbit_eV": null, "sizes_of_the_largest_moments_within_atomic_spheres_μB": {"Mn": 4.3, "Mo": 1.77}}, "ground_state": {"method": "r²SCAN+U", "program": "dft", "energy_above_hull_meV_per_atom": 65, "band_gap_eV": 3.52, "magnetic_order": "ferromagnetic", "kind_of_order_is_decided_in_this_method": false}, "notes_on_the_results": {"notes": ["Both edges belong to the majority spin.", "The remaining notes are on the crystal's structure and ground state.", "The lowest calculated mixture of competing phases rests on the fitted energy of Mo, with which that metal's compounds are usually off by 0.1 eV for each of its atoms, and seldom by over 0.3. Alloys and other metal-rich compounds of Mo are left out in r²SCAN+U, and one of them might lower the mixture.", "The magnetic order is undecided, since the lowest states are too close to rank with confidence.", "The gap depends on the order: in r²SCAN+U and on the same k-points, another state, with opposed spins and no net moment, has a gap that is 0.28 eV wider."]}, "run_times": {"this_property": ["HSE06 single point with band energies (18 atoms, 32 k-points, bands at 1 k-point, spin-polarised): 40 s on 16 vCPUs (AMD EPYC).", "PBEsol+U single point (18 atoms, 12 k-points, spin-polarised): 6 s on 4 vCPUs (AMD EPYC).", "HSE06 single point (18 atoms, 32 k-points, spin-polarised): 28 s on 16 vCPUs (AMD EPYC).", "Together these used 19 vCPU-minutes."]}}